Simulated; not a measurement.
{"formula": "Cs3TlTh2Te6", "space_group": "C2/m", "property": "refractive index and optical absorption", "method": {"name": "r²SCAN+rVV10 by independent particles, moved to HSE06's gap, without excitons, local fields, phonons or spin–orbit coupling", "program": "dft", "known_error": "In our tests on 54 crystals with direct gaps over 1.2 eV, it missed the refractive index measured below the gap by 3% on average, while Abbe numbers were about a quarter too high, and absorption near the edge was often only half the measured."}, "notes": ["If p, d or f levels of Tl and Te form a band edge, spin–orbit coupling mixes them, which can brighten a weak or forbidden transition, though not one that parity forbids, and can shrink the spread between polarisations.", "The onsets share the error of HSE06's gap. In our tests on 150 semiconductors to which it gave 1 to 4 eV, HSE06 missed the measured gap by 0.3 eV on average, and was up to about 1 eV too narrow in ionic ones.", "Coordinates of k are in the reciprocal axes of the conventional cell.", "The remaining notes are on the crystal's structure and ground state.", "Without spin–orbit coupling, a narrow gap in r²SCAN+rVV10 of a compound of Sb, Te, Hg or Tl can be too wide as well as too narrow.", "With spin–orbit coupling a gap in r²SCAN+rVV10 is usually too narrow, so it needn't be nearer the real one than the gap without."], "caution": "Some of these results are doubtful; see the notes after them.", "values": {"refractive_index_at_long_wavelengths": 2.54, "electronic_permittivity": 6.45, "refractive_index_at_589_nm": 2.99, "refractive_index_at_589_nm_by_polarisation": {"at 31° from c": 2.64, "along b": 3.01, "at 49° from a": 3.28}, "birefringence_at_long_wavelengths": 0.227, "birefringence_at_589_nm": 0.632, "abbe_number": null, "onset_of_direct_absorption_at_1_per_μm_eV": 2.16, "onset_above_band_gap_eV": 0.81, "onset_of_direct_absorption_at_10_per_μm_eV": 2.31, "direct_absorption_at_589_nm_per_μm": 0.64, "efficiency_of_an_ideal_solar_cell_0.5_μm_thick_by_direct_absorption_percent": 14.4}, "structure": {"cell": {"a": 22.143, "b": 4.676, "c": 10.467, "beta": 108.08}, "sites": [["Cs", "2a", 0, 0, 0], ["Cs", "4i", 0.3467, 0, 0.6674], ["Tl", "2c", 0, 0, 0.5], ["Th", "4i", 0.3342, 0, 0.1695], ["Te", "4i", 0.17, 0, 0.6328], ["Te", "4i", 0.1797, 0, 0.0502], ["Te", "4i", 0.4751, 0, 0.2517]], "relaxed_in": "r²SCAN+rVV10", "starting_structure": "a calculated one from the Alexandria database"}, "ground_state": {"method": "r²SCAN+rVV10", "program": "dft", "energy_above_hull_meV_per_atom": 9, "magnetic_order": "none"}, "notes_on_the_results": {"notes": ["Every transition is moved up by 0.25 eV, which makes the least direct gap 1.57 eV, as in HSE06. The band gap in HSE06 is 1.35 eV, and without phonons nothing is absorbed between the two.", "The transition across r²SCAN+rVV10's least direct gap, at a point near k = (0.57, 0, 0.25), is forbidden or nearly so: its Kane energy 2|p|²/m is under 0.01 eV. The first transition at that point whose mean Kane energy is 1 eV or more lies 1.37 eV higher.", "Direct absorption that is under 1 per μm, but can still matter in a thick piece, begins at the least direct gap of 1.57 eV.", "Some polarisation reaches 1 per μm at 2.07 eV, and at 2.62 eV all of them do, a spread of 0.56 eV. The first polarisation lies at 51° from a and the last at 33° from a, 84° apart.", "Up to 9 eV, the mean ε₂, smoothed by 0.1 eV, has peaks of 1.8 at 2.4 eV, 7.7 at 4.2 eV and 7.9 at 4.9 eV.", "Light of 589 nm lies above the direct gap, so the index there is the real part of a complex one, which we haven't tested and which can change fast with the wavelength. The mean index rises by 0.2476 from 656 to 486 nm, for an Abbe number of 8.1, which doesn't count, since the crystal absorbs at or near those wavelengths.", "Sunlight (AM1.5G) offers 34.7 mA/cm² above the band gap of 1.35 eV, of which a film 500 nm thick on a mirror, with no reflection at its front, absorbs 15.2 by direct transitions. With only the radiative loss of a perfect absorber with that gap, a film's efficiency would be 14.4%.", "Spin–orbit coupling, which is left out, narrows the least direct gap by 0.11 eV, and may move the onsets by as much."]}, "run_times": {"this_property": ["HSE06 single point with band energies (12 atoms, 36 k-points, bands at 5 k-points): 61 s on 32 vCPUs (Intel Xeon).", "r²SCAN+rVV10 single point with independent-particle optics (12 atoms, 36 k-points, 189 bands, k·p interpolation between the k-points): 2.3 min on 4 vCPUs (Intel Xeon).", "r²SCAN+rVV10 single point with independent-particle optics (12 atoms, 36 k-points, 1 k-point for the optics, 47 empty bands): 73 s on 4 vCPUs (Intel Xeon).", "Together these used 47 vCPU-minutes."]}}